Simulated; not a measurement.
{"formula": "Lu2Ge2O7", "space_group": "P-1", "property": "point defect", "of": {"defect": "Lu on Ge's site", "site": ["Ge", "2i", 0.2302, 0.9387, 0.3514]}, "method": {"name": "HSE06 supercell at one k-point, with the atoms held where r²SCAN left them after a search in PBEsol, and corrected for its size", "program": "VASP 6.6.1, with our DFT code for the band gap and the permittivities, and pydefect 0.10.1 for the correction", "known_error": "This sort of defect wasn't checked systematically, but donors' levels deeper than 0.1 eV were 0.3 eV from measured ones on average, and anion vacancies' 0.5 eV; it binds localised holes less deeply than our study in r²SCAN, by up to 2 eV in the widest gaps."}, "notes": ["This Lu has no valence electron left to give once the defect's charge is −1, so at +1 the further holes are on the host's atoms. Only the nearest neighbours are listed, so longer bonds may be left out.", "The remaining notes are on the crystal's structure and ground state.", "The gap in r²SCAN is typically 20 to 30% too narrow, by our tests."], "caution": "Some of these results are doubtful; see the notes after them.", "values": {"host_band_gap_eV": 5.3, "stable_charges": [2, 1, -1], "transition_levels": [{"charges": "+2/+1", "above_valence_band_eV": 0.66, "below_conduction_band_eV": 4.64}, {"charges": "+1/-1", "above_valence_band_eV": 1.5, "below_conduction_band_eV": 3.81}]}, "structure": {"cell": {"a": 6.583, "b": 6.795, "c": 6.824, "alpha": 83.87, "beta": 63.16, "gamma": 82.19}, "sites": [["Lu", "2i", 0.2313, 0.4462, 0.2434], ["Lu", "2i", 0.2447, 0.8444, 0.8366], ["Ge", "2i", 0.2302, 0.9387, 0.3514], ["Ge", "2i", 0.298, 0.3336, 0.7299], ["O", "2i", 0.0385, 0.9008, 0.6403], ["O", "2i", 0.1369, 0.1613, 0.9271], ["O", "2i", 0.1435, 0.4632, 0.5959], ["O", "2i", 0.2555, 0.7657, 0.1692], ["O", "2i", 0.3516, 0.5114, 0.87], ["O", "2i", 0.3921, 0.1442, 0.2453], ["O", "2i", 0.4481, 0.7937, 0.4518]], "relaxed_in": "r²SCAN", "starting_structure": "a calculated one from the Open Quantum Materials Database"}, "ground_state": {"method": "r²SCAN", "program": "our DFT code", "energy_above_hull_meV_per_atom": 46, "magnetic_order": "none"}, "notes_on_the_results": {"notes": ["Charges from +3 to −1 were calculated, in a supercell of 88 atoms whose images lie 9.9 Å apart. There, at one mean-value k-point, away from Γ, VASP relaxed 16 defect structures with PBEsol, and then, with r²SCAN, the best at each charge that the defect held. A relaxation stops, often at its first step in the second functional, once it is predicted to gain under 4 meV more in the first or 8 meV in the second, and that gain is counted. One that runs out of steps may have up to 50 meV left. The size correction (after Kumagai and Oba) uses a static permittivity of 11.0 to 14.9 by axis. Of two sites it is on the one that is lowest at a charge of −1, by 0.20 eV in PBEsol. Its other charges were started only there, and on another site its levels may differ.", "VASP then ran HSE06 on four of the defect's structures and on the perfect cell, with the atoms held. Those are the states that were stable in r²SCAN or might become so, and the hybrid hasn't tested any other charge. The valence-band top is the perfect cell's highest level, moved by r²SCAN's step from its k-point to the true top, and the gap of 5.3 eV is HSE06's by our DFT code.", "As the Fermi level rises through the gap, the defect's charge goes from +2 to +1, then −1. (+2/+1) lies 0.66 eV above the valence-band top and 4.64 eV below the conduction-band bottom. (+1/−1) lies 1.50 eV above the valence-band top and 3.81 eV below the conduction-band bottom. It takes more than one electron at once (negative U), and there the charge 0 lies 0.13 eV higher.", "Counting from the valence-band top, the study from r²SCAN's energies, in the same gap, has (+2/+1) at 0.84 eV; (+1/0) unsettled at 1.18 eV; (0/−1) at 1.75 eV. That study's energy at a charge of 0 isn't plain r²SCAN's, whose self-interaction tends to spread a carrier. The trapped hole's energy is taken from its orbital, as calculated in the same structure without that carrier.", "At a charge of −1, it has 5 O at 2.04 to 2.18 Å, where Ge had 5 O at 1.74 to 1.96 Å. At a charge of +1, it has 5 O at 2.04 to 2.38 Å, where Ge had 5 O at 1.74 to 1.96 Å, and lies 0.4 Å off the site, and one O atom has moved 1.9 Å off its site, and two O have formed a bond of 1.51 Å. At a charge of +2, with one unpaired electron and 89% of the atoms' spin on two O, it has 5 O at 2.12 to 2.33 Å, where Ge had 5 O at 1.74 to 1.96 Å, and lies 0.5 Å off the site, and one O atom has moved 2.0 Å off its site, and two O have formed a bond of 1.51 Å.", "At a charge of +1, HSE06 leaves a force of 1.0 eV/Å, net of any in the perfect cell, on an atom, so that state might gain up to some tenths of an eV by relaxing. With self-interaction taken out, the study in r²SCAN traps a hole 1.75 eV from the valence-band top, at a charge of 0. Methods can differ by half an eV or more on such a carrier, even on one structure.", "In the study in r²SCAN, the last hole at a charge of +2 is bound hardly more deeply, if at all, than one that traps itself in the perfect crystal, which gains 0.93 eV with its self-interaction avoided. So it may belong or pass to the host, and that charge may not be stable. HSE06 often makes so wide a gap too narrow, by a few tenths of an eV or, in the widest, by over 2 eV, so levels may lie further from one edge or both than is given, and one just inside the true gap may be missed.", "The remaining notes are on the crystal's structure and ground state.", "The crystal's relaxation began in space group P1 with 22 atoms in the primitive cell, and ended within 0.03 Å of the higher symmetry of space group P-1.", "The crystal lies 46 meV per atom above another structure of this formula, one built by analogy with a form of Ho₂Ge₂O₇, in space group Fd-3m.", "Another structure of this formula, a measured one (COD 1563634) in space group P4_12_12, lies 28 meV per atom below the crystal."]}, "run_times": {"this_property": ["Our DFT code, r²SCAN single point (22 atoms, 36 k-points): 20 s on 4 vCPUs (AMD EPYC).", "Our DFT code, r²SCAN single point (22 atoms, 180 k-points): 25 s on 16 vCPUs (AMD EPYC).", "Our DFT code, HSE06 single point with band energies (22 atoms, 3×3×3 k-mesh, bands at 1 k-point): 1.9 min on 16 vCPUs (AMD EPYC).", "Our DFT code, r²SCAN single point with band energies (22 atoms, 80 k-points, bands at 4 k-points): 16 s on 16 vCPUs (AMD EPYC).", "Our DFT code, r²SCAN DFPT Γ-point phonons, permittivity and Born charges with their ground state (22 atoms, 36 k-points, further k-points of its own for the field's response): 54 s on 16 vCPUs (AMD EPYC).", "pydefect, finite-size charge corrections, 27 runs: 2 to 4 s each on 4 vCPUs, summing to 59 s.", "Its runs, timed or not, include those on the perfect crystal, and the semilocal search for the defect's structures."]}}